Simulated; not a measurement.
{"series": "Knocking Cu, kicked with one shared ligand, off bare Cu(111), along the normal, after a modification (added H)", "what_changes": "the coverage, and with it the site", "about": "These values are gathered from the members' own records, and the series may have further members that aren't given here. A pair of members is compared in the methods that have both. The methods disagree on it if two put it in opposite orders, each by more than any stated margin, and it's otherwise too close to tell if one is within that margin. Signs are counted likewise. A percentage is null where the mean size is within the margin. Agreement between methods doesn't show that they're right.", "quantities": [{"quantity": "the least kick that takes it off, in eV", "methods_and_checks": ["Molecular dynamics in r²SCAN in VASP, on few k-points, with each threshold found to within 3%. Where surfaces are compared, each has one site, chosen for its few bonds to the host, and beside a foreign atom if any is. It needn't be the easiest site. A group's atoms all get the same velocity, and the threshold for a recoil of just one of them could be quite different. A sample was searched again in other functionals. Three thresholds in r²SCAN were checked against electron-beam damage. A threshold's largest part is the energy to free an atom, which was checked by 24 elements' cohesive energies, without zero-point or spin–orbit terms. In r²SCAN those are a mean of 0.36 eV (6%) off, and the differences between elements 0.51 eV (25%), of which 94% have the right sign. The three thresholds meet the marks that were set beforehand, but those differences miss theirs, of 20%, so a comparison between elemental solids is rough."], "members": [{"member": "1 in the cell, or 1.5 per nm²: CuH from atom 48, with 11 bonds to Cu", "note": "Its own record lists doubts.", "r²SCAN": 4.73}, {"member": "3 in the cell, or 4.6 per nm²: CuH from atom 52, with 12 bonds to Cu and H", "note": "CuH leaves.", "r²SCAN": 5.1}, {"member": "4 in the cell, or 6.1 per nm²: CuH from atom 48, with 12 bonds to Cu and H", "note": "Cu leaves. It probably has to squeeze past another atom.", "r²SCAN": 5.22}, {"member": "6 in the cell, or 9.1 per nm²: CuH from atom 48, with 12 bonds to Cu and H", "note": "Cu leaves.", "r²SCAN": 5.3}, {"member": "9 in the cell, or 13.7 per nm²: CuH from atom 52, with 13 bonds to Cu and H", "note": "Cu leaves.", "r²SCAN": 5.53}, {"member": "12 in the cell, or 18.2 per nm²: CuH from atom 48, with 13 bonds to Cu and H", "note": "Cu leaves. It probably has to squeeze past another atom.", "r²SCAN": 5.61}]}, {"quantity": "the frozen removal energy, in eV", "methods_and_checks": ["In VASP, on few k-points. The energy to take the kicked atoms far away with every atom frozen, theirs and the slab's, as single points on the r²SCAN structure. The slab and the free atoms are each neutral, and each the lowest that a few starting spins led to. The other methods start from r²SCAN's electronic states, and only rVV10 has long-range dispersion. Nothing relaxes, so it's more than a desorption energy. It can't be measured."], "members": [{"member": "1 in the cell, or 1.5 per nm²: CuH from atom 48, with 11 bonds to Cu", "note": "Its own record lists doubts.", "r²SCAN": 4.83, "r²SCAN+rVV10": 5.13, "PBEsol": 5.0, "RPBE": 3.42}, {"member": "3 in the cell, or 4.6 per nm²: CuH from atom 52, with 12 bonds to Cu and H", "r²SCAN": 5.01, "r²SCAN+rVV10": 5.31, "PBEsol": 5.21, "RPBE": 3.59}, {"member": "4 in the cell, or 6.1 per nm²: CuH from atom 48, with 12 bonds to Cu and H", "r²SCAN": 5.01, "r²SCAN+rVV10": 5.3, "PBEsol": 5.21, "RPBE": 3.58}, {"member": "6 in the cell, or 9.1 per nm²: CuH from atom 48, with 12 bonds to Cu and H", "r²SCAN": 5.01, "r²SCAN+rVV10": 5.31, "PBEsol": 5.22, "RPBE": 3.57}, {"member": "9 in the cell, or 13.7 per nm²: CuH from atom 52, with 13 bonds to Cu and H", "r²SCAN": 5.22, "r²SCAN+rVV10": 5.52, "PBEsol": 5.45, "RPBE": 3.78}, {"member": "12 in the cell, or 18.2 per nm²: CuH from atom 48, with 13 bonds to Cu and H", "r²SCAN": 4.85, "r²SCAN+rVV10": 5.16, "PBEsol": 5.1, "RPBE": 3.36}], "agreement": {"margin": 0.1, "all methods": {"on_each_member's_sign": {"agree": 6, "disagree": 0}, "on_each_pair's_order": {"agree": 11, "disagree": 0, "too_close_to_tell": 4}}, "r²SCAN+rVV10 against r²SCAN": {"on_each_member's_sign": {"agree": 6, "disagree": 0}, "on_each_pair's_order": {"agree": 11, "disagree": 0, "too_close_to_tell": 4}, "mean_difference": 0.3, "mean_absolute_difference_as_percent_of_the_mean_size": 6.0, "mean_absolute_difference_in_changes_between_members_as_percent_of_their_mean_size": 4.1}, "PBEsol against r²SCAN": {"on_each_member's_sign": {"agree": 6, "disagree": 0}, "on_each_pair's_order": {"agree": 11, "disagree": 0, "too_close_to_tell": 4}, "mean_difference": 0.21, "mean_absolute_difference_as_percent_of_the_mean_size": 4.2, "mean_absolute_difference_in_changes_between_members_as_percent_of_their_mean_size": 20.6}, "RPBE against r²SCAN": {"on_each_member's_sign": {"agree": 6, "disagree": 0}, "on_each_pair's_order": {"agree": 11, "disagree": 0, "too_close_to_tell": 4}, "mean_difference": -1.44, "mean_absolute_difference_as_percent_of_the_mean_size": 28.8, "mean_absolute_difference_in_changes_between_members_as_percent_of_their_mean_size": 19.3}}}]}